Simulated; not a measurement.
{"material": "amorphous Si₃N₄", "defect": "Ba in place of Si", "method": "These results are calculated by density functional theory, in the hybrid HSE06 unless a key names another functional. The film is modelled by 6 periodic cells, with no surface, which were chosen from 32 for a low energy, a wide gap and few dangling bonds. First learned NEP potentials quenched them from the melt at about 20 K/ps and a chosen density, with springs against gas molecules, and the learned PET-MAD-S 1.6 annealed those. r²SCAN then aged each by keeping whichever of over 100 local disturbances lowered it, and r²SCAN+rVV10 relaxed it to zero stress. Plain r²SCAN then relaxed its atoms once more. Each site is a random Si atom of a cell. The film only relaxes about the defect, and isn't melted or annealed with it, so an impurity that was there during growth may be bonded otherwise. Our plane-wave PAW DFT code relaxed each charge at fixed volume and spin, first in r²SCAN (500 eV) from distorted starts and from the neighbouring charges' structures, and then in HSE06 (450 eV) from the best of those, at Γ. Spin–orbit coupling and zero-point motion are left out. Charged cells have Kumagai and Oba's correction, and vertical levels that of Gake et al., both in our own code, with the film's dielectric constants from perturbation theory in r²SCAN, at Γ in one to three of its cells.", "known_error": "In our tests, mostly on vacancies, H and main-group guests in oxides and nitrides, a site's thermodynamic level in HSE06 moved by 0.05 eV in VASP at the same structures (root mean square), by 0.2 in a cell four times as large, and by 0.2 with 60% more starts, which moved a mean of six sites by 0.1. Most hardly moved, and a few by 1 eV or more. Those starts moved HSE06's vertical levels by 0.4 eV, and formation energies in both HSE06 and r²SCAN by 0.2, apart from two sites in Si₃N₄. Where we compared them, HSE06's gaps of such cells lay from about 1.5 eV under measured ones (SiO₂ and AlN) to about 1 over (Nb₂O₅), so whether a level near an edge is in a real film's gap isn't settled.", "check_against_measurements": "We found no measured level of an identified defect in an amorphous nitride. In HSE06, eleven vertical levels in amorphous oxides were 0.9 eV from measured absorption, photoemission and detrapping energies (root mean square), which misses our bar of 0.6, though an absorption also has the attraction that these leave out. The error in a change was 1.2 eV, against 2.1 for predicting none. HSE06's thermodynamic levels in two silicate glasses failed against redox potentials in melts: under 80% of pairs were in order, and changes were worse than predicting none. A melt compensates each charge and these cells don't, and the errors follow the defect's charge, by about 1 eV for each unit.", "definitions": "A level is the Fermi level at which two relaxed charges are equal in energy, whatever barrier lies between them. A vertical level keeps the atoms of its first charge, and has no attraction between electron and hole. Each method's edges are its own highest filled and lowest empty levels of the same cell with nothing added. They can be tail states, and they and the film's own traps can lie on the miscoordinated atoms that a fast quench leaves. U is the level at which a charge gains an electron less that at which it loses one. It is given only at sites where every carrier is on or beside the defect, and the spin on the Ba changes in both steps with no bond between anions made or broken, so its mean needn't be the difference of the mean levels. A carrier counts as spread if under about half of it lies in a sphere of 15 atoms' volume. So small a cell can't hold a shallow, hydrogen-like state. A state with no unpaired electron is spin-restricted. Each method has its own state of each charge, which is the lowest that it found, except that one with a spread carrier has to be 0.7 eV lower to count, and one with a carrier trapped elsewhere 0.5 eV. Charges that weren't tried can be lower, as the film itself can trap further carriers. A bond is any contact within 0.45 Å of the covalent radii's sum that no third atom bridges at over 80°. Formation energies have the Fermi level at the method's own valence edge, and exchange atoms with bcc Ba and Si. They leave out what the glass itself gained, where undoing the defect shows a gain. If the Ba held all the change, its formal valence would be the charge plus 4. An atom's spin or share is that in its Voronoi cell.", "charges_tried": ["0", "−1", "−2"], "site": "4 of 6", "place_angstrom": [6.99, 3.97, 7.55], "bonds_of_the_Si_that_was_there_in_r2scan": "N at 1.62, N at 1.75, N at 1.76, N at 1.80 Å", "the_host_cells_atoms_by_number_of_bonds_in_r2scan": {"N": {"2": 3, "3": 56, "4": 5}, "Si": {"4": 46, "5": 2}}, "structure_before_relaxing_made_from_the_r2scan_host": {"lattice_angstrom": [[10.895, -0.11, -0.23], [-0.111, 10.593, 0.037], [-0.231, 0.037, 10.568]], "positions_angstrom": {"N1": [8.18, 4.23, 0.93], "N2": [6.52, 0.1, 9.46], "N3": [7.82, 9.2, 4.79], "N4": [3.16, 2.53, 0.58], "N5": [0.16, 4.86, 8.09], "N6": [5.73, 0.32, 6.84], "N7": [5.23, 3.56, 2.25], "N8": [5.9, 0.13, 4.06], "N9": [1.57, 10.33, 7.78], "N10": [7.11, 6.58, 0.59], "N11": [5.29, 4.15, 7.15], "N12": [2.09, 9.65, 10.44], "N13": [7.27, 9.54, 2.02], "N14": [4.32, 7.58, 6.56], "N15": [3.23, 3.65, 5.17], "N16": [2.48, 4.24, 2.72], "N17": [7.47, 2.34, 8.16], "N18": [1.25, 0.19, 2.22], "N19": [9.86, 2.35, 6.88], "N20": [9.54, 6.27, 9.98], "N21": [8.59, 1.46, 0.4], "N22": [4.88, 6.47, 9.06], "N23": [1.02, 7.09, 6.51], "N24": [9.58, 3.28, 4.01], "N25": [4.81, 5.26, 4.49], "N26": [6.9, 1.74, 2.34], "N27": [1.92, 1.7, 6.45], "N28": [6.91, 8.38, 7.76], "N29": [8.71, 10.39, 7.96], "N30": [4.51, 9.2, 8.72], "N31": [4.66, 8.19, 0.63], "N32": [4.71, 6.1, 1.79], "N33": [8.92, 7.16, 2.11], "N34": [7.29, 5.13, 8.63], "N35": [2.18, 9.92, 4.8], "N36": [9.76, 3.53, 9.56], "N37": [10.87, 2.75, 1.55], "N38": [7.17, 5.26, 3.31], "N39": [8.37, 8.78, 10.25], "N40": [5.85, 2.62, 10.38], "N41": [7.79, 4.11, 5.99], "N42": [1.22, 1.8, 4.05], "N43": [1.27, 2.48, 8.97], "N44": [5.33, 8.03, 3.6], "N45": [9.33, 7.93, 6.5], "N46": [3.6, 4.05, 9.38], "N47": [-0.28, 8.82, 8.97], "N48": [2.66, 8.55, 2.48], "N49": [1.31, 4.8, 0.21], "N50": [10.42, 10.21, 5.78], "N51": [2.99, 6.85, 4.39], "N52": [9.47, 0.51, 3.03], "N53": [5.72, 2.46, 4.88], "N54": [2.82, 5.52, 7.28], "N55": [0.02, 5.5, 2.73], "N56": [2.38, 7.81, 8.79], "N57": [3.78, 1.49, 3.0], "N58": [8.13, 1.24, 5.53], "N59": [3.88, 1.31, 8.79], "N60": [9.49, 5.95, 4.81], "N61": [0.95, 4.51, 5.32], "N62": [0.29, 7.95, 4.06], "N63": [0.25, 8.2, 1.18], "N64": [6.75, 6.78, 5.57], "Si65": [7.53, 9.54, 8.91], "Si66": [2.08, 3.61, 10.06], "Si67": [6.29, 0.96, 5.51], "Si68": [5.5, 5.11, 2.94], "Si69": [5.27, 7.87, 7.98], "Si70": [10.62, 7.15, 2.35], "Si71": [8.03, 5.71, 1.96], "Si72": [4.94, 7.01, 5.02], "Si73": [5.34, 6.65, 0.23], "Si74": [1.35, 0.1, 6.06], "Si75": [7.65, 8.09, 6.18], "Si76": [7.79, 5.53, 4.99], "Si77": [4.2, 5.05, 8.19], "Si78": [5.13, 0.16, 8.33], "Si79": [10.46, 7.28, 5.35], "Si80": [6.63, 3.06, 1.33], "Si81": [-0.21, 3.17, 8.38], "Si82": [4.85, 3.74, 5.55], "Si83": [8.1, 0.59, 1.91], "Si84": [1.75, 2.88, 5.28], "Si85": [2.38, 0.58, 3.5], "Si86": [2.02, 8.28, 4.08], "Si87": [7.11, 1.65, 9.69], "Si88": [3.44, 8.7, 9.91], "Si89": [10.62, 5.05, 9.49], "Si90": [8.9, 2.9, 5.45], "Si91": [9.89, 9.35, 7.28], "Si92": [9.53, 2.9, 0.5], "Si93": [7.93, 5.56, 10.0], "Si94": [7.91, 8.21, 1.15], "Si95": [9.12, -0.08, 4.68], "Si96": [0.98, 4.37, 1.87], "Si97": [1.35, 9.15, 8.96], "Si98": [4.19, 7.75, 2.26], "Si99": [2.68, 7.22, 7.19], "Si100": [3.54, 2.98, 2.14], "Si101": [11.0, 1.32, 2.58], "Si102": [2.93, 5.1, 4.26], "Si103": [5.48, 1.63, 3.37], "Si104": [6.51, 9.3, 3.63], "Si105": [1.56, 9.36, 1.39], "Si106": [1.18, 5.39, 6.84], "Si107": [2.27, 1.35, 8.1], "Si108": [10.42, 4.69, 4.07], "Si109": [8.53, 1.32, 7.27], "Si110": [9.9, 7.98, 10.1], "Si111": [4.21, 2.55, 9.93], "Ba112": [6.99, 3.97, 7.55]}}, "gap_in_hse06_ev": 4.14, "gap_in_r2scan_ev": 3.26, "levels": [{"charges": "0/−1", "above_valence_edge_in_hse06_ev": 1.12, "below_conduction_edge_in_hse06_ev": 3.01, "above_valence_edge_in_r2scan_ev": 0.22, "notes_on_hse06": ["Here a carrier lies mainly on the film's atoms beyond the defect's first neighbours at charge 0, in a trap that the film has anyway or that the defect made."]}, {"charges": "−1/−2", "above_valence_edge_in_hse06_ev": 1.26, "below_conduction_edge_in_hse06_ev": 2.88, "above_valence_edge_in_r2scan_ev": 0.7, "notes_on_hse06": ["Here the spin changes on the atoms beside the Ba, and hardly on the Ba itself."]}], "vertical_levels": [{"from_charge": "−1", "to_charge": "−2", "above_valence_edge_in_hse06_ev": 2.45, "below_conduction_edge_in_hse06_ev": 1.69}], "states_in_hse06": [{"charge": "0", "unpaired_electrons": 0, "carriers": "some trapped elsewhere in the film", "lowest_of_the_charges_tried_at_fermi_levels": "below 1.12 eV", "formation_energy_in_r2scan_ev": 1.9, "bonds_of_the_added_Ba": "N at 2.46, N at 2.58, N at 2.85, N at 2.91, N at 2.96, N at 3.15, N at 3.19, N at 3.23 Å", "new_bonds_between_anions": ["N6–N17 at 1.54 Å"], "trapped_pairs": [{"what": "two holes, in a new bond", "mainly_on": [{"atom": "N6", "from_the_added_atom_angstrom": 4.4, "bonds": "N at 1.54, Si at 1.73, Si at 1.76 Å"}, {"atom": "N17", "from_the_added_atom_angstrom": 3.3, "bonds": "N at 1.54, Si at 1.72, Si at 1.81 Å"}]}], "other_minima": [{"uncorrected_energy_over_this_in_hse06_ev": 0.76, "unpaired_electrons": 0, "carriers": "on or beside the defect"}], "unpaired_electrons_tried_in_either_method": [0, 2], "starts": {"HSE06": 2, "r²SCAN": 30}, "largest_force_ev_per_angstrom": 0.015, "relaxed_positions_of_atoms_that_moved_over_0.15_angstrom": {"N1": [8.38, 3.8, 1.31], "N2": [6.48, -0.13, 9.62], "N5": [-0.05, 4.91, 8.17], "N6": [6.23, 0.99, 7.33], "N8": [5.86, 0.27, 4.33], "N10": [6.99, 7.43, 0.25], "N11": [5.15, 4.31, 7.17], "N13": [7.22, 9.76, 2.15], "N15": [3.15, 3.8, 5.12], "N17": [7.26, 1.83, 8.09], "N20": [9.33, 6.26, 10.09], "N21": [8.63, 1.28, 0.44], "N26": [7.17, 1.95, 2.72], "N29": [8.71, 10.22, 7.92], "N30": [4.43, 9.26, 8.51], "N31": [4.5, 8.09, 0.51], "N32": [4.84, 6.18, 1.84], "N33": [8.8, 7.16, 1.92], "N34": [6.42, 5.18, 10.85], "N36": [9.6, 3.46, 9.57], "N38": [7.24, 4.88, 3.4], "N39": [8.6, 9.06, 10.35], "N40": [5.85, 2.41, 10.41], "N41": [7.99, 4.21, 5.98], "N44": [5.28, 8.18, 3.6], "N47": [-0.28, 8.64, 8.91], "N53": [5.68, 2.63, 4.98], "N54": [2.62, 5.49, 7.37], "N60": [9.5, 6.0, 4.66], "N61": [0.66, 4.3, 5.52], "Si65": [7.57, 9.4, 8.98], "Si67": [6.4, 1.24, 5.63], "Si71": [8.09, 3.44, 2.97], "Si73": [5.5, 6.6, 0.19], "Si78": [5.17, 0.19, 8.49], "Si80": [6.57, 3.59, 0.92], "Si82": [4.79, 3.91, 5.63], "Si83": [8.16, 0.69, 2.05], "Si87": [7.11, 1.4, 9.84], "Si89": [10.43, 5.04, 9.6], "Si90": [8.97, 2.97, 5.61], "Si92": [9.54, 2.76, 0.54], "Si93": [7.87, 6.14, 11.23], "Si94": [7.89, 8.5, 1.16], "Si102": [3.06, 5.17, 4.07], "Si103": [5.52, 1.79, 3.47], "Si104": [6.44, 9.45, 3.72], "Si106": [1.01, 5.37, 6.9], "Si109": [8.63, 1.16, 7.28], "Ba112": [7.37, 5.17, 8.16]}}, {"charge": "−1", "unpaired_electrons": 1, "carriers": "on or beside the defect", "lowest_of_the_charges_tried_at_fermi_levels": "above 1.12 eV and below 1.26 eV", "formation_energy_in_r2scan_ev": 2.12, "correction_included_in_hse06_ev": -0.08, "bonds_of_the_added_Ba": "N at 2.48, N at 2.58, N at 2.92, N at 2.92, N at 2.92, N at 2.95, N at 3.12, N at 3.30, N at 3.30 Å", "atoms_with_most_spin": [{"atom": "N17", "spin": 0.59, "from_the_added_atom_angstrom": 2.9, "bonds": "Si at 1.69, Si at 1.71, Ba at 2.92 Å"}, {"atom": "N6", "spin": 0.32, "from_the_added_atom_angstrom": 4.8, "bonds": "Si at 1.63, Si at 1.67 Å"}], "other_minima": [{"uncorrected_energy_over_this_in_hse06_ev": 0.06, "unpaired_electrons": 1}, {"uncorrected_energy_over_this_in_hse06_ev": 0.41, "unpaired_electrons": 1}, {"uncorrected_energy_over_this_in_hse06_ev": 0.59, "unpaired_electrons": 1}], "unpaired_electrons_tried_in_either_method": [1], "starts": {"HSE06": 5, "r²SCAN": 14}, "largest_force_ev_per_angstrom": 0.032, "relaxed_positions_of_atoms_that_moved_over_0.15_angstrom": {"N1": [8.5, 3.95, 1.28], "N2": [6.51, -0.07, 9.54], "N5": [-0.03, 4.92, 8.14], "N6": [6.06, 0.58, 7.02], "N8": [5.95, 0.35, 4.08], "N10": [7.0, 7.32, 0.31], "N11": [5.15, 4.3, 7.17], "N13": [7.27, 9.76, 2.09], "N15": [3.17, 3.8, 5.12], "N17": [7.55, 2.17, 8.37], "N20": [9.35, 6.24, 10.08], "N21": [8.66, 1.33, 0.47], "N26": [7.17, 2.12, 2.54], "N31": [4.51, 8.05, 0.54], "N33": [8.83, 7.15, 1.93], "N34": [6.36, 5.08, 10.96], "N38": [7.25, 4.92, 3.39], "N39": [8.57, 9.02, 10.31], "N40": [5.81, 2.34, 10.5], "N41": [7.98, 4.24, 5.98], "N44": [5.3, 8.19, 3.6], "N47": [-0.29, 8.68, 8.9], "N53": [5.68, 2.62, 4.95], "N54": [2.64, 5.5, 7.38], "N61": [0.7, 4.32, 5.51], "Si67": [6.35, 1.16, 5.53], "Si71": [8.17, 3.55, 2.93], "Si73": [5.49, 6.54, 0.23], "Si80": [6.57, 3.46, 1.04], "Si82": [4.81, 3.89, 5.63], "Si83": [8.17, 0.72, 2.03], "Si87": [7.14, 1.44, 9.85], "Si89": [10.46, 5.05, 9.58], "Si90": [8.95, 2.98, 5.6], "Si93": [7.88, 6.01, 11.3], "Si94": [7.91, 8.45, 1.13], "Si102": [3.08, 5.18, 4.08], "Si103": [5.49, 1.9, 3.39], "Si104": [6.47, 9.46, 3.64], "Si106": [1.03, 5.38, 6.89], "Ba112": [7.37, 5.08, 8.22]}}, {"charge": "−2", "unpaired_electrons": 0, "lowest_of_the_charges_tried_at_fermi_levels": "above 1.26 eV", "formation_energy_in_r2scan_ev": 2.82, "correction_included_in_hse06_ev": 0.3, "bonds_of_the_added_Ba": "N at 2.48, N at 2.59, N at 2.74, N at 2.93, N at 2.96, N at 2.99, N at 3.03 Å", "other_minima": [{"uncorrected_energy_over_this_in_hse06_ev": 0.26, "unpaired_electrons": 0}], "unpaired_electrons_tried_in_either_method": [0], "starts": {"HSE06": 3, "r²SCAN": 10}, "largest_force_ev_per_angstrom": 0.018, "relaxed_positions_of_atoms_that_moved_over_0.15_angstrom": {"N1": [8.86, 4.19, 1.33], "N5": [0.01, 4.95, 8.14], "N7": [5.1, 3.46, 2.35], "N8": [6.08, 0.42, 3.93], "N10": [7.04, 7.19, 0.39], "N11": [5.16, 4.28, 7.19], "N13": [7.31, 9.76, 2.04], "N15": [3.19, 3.8, 5.12], "N17": [7.57, 2.24, 8.37], "N20": [9.39, 6.26, 10.06], "N26": [7.2, 2.29, 2.43], "N31": [4.53, 8.03, 0.57], "N33": [8.88, 7.16, 1.94], "N34": [6.39, 4.93, 11.11], "N37": [11.02, 2.66, 1.52], "N38": [7.27, 4.98, 3.37], "N39": [8.54, 9.0, 10.28], "N40": [5.72, 2.24, 10.51], "N41": [7.95, 4.26, 5.97], "N44": [5.31, 8.2, 3.6], "N53": [5.68, 2.6, 4.96], "N54": [2.67, 5.5, 7.39], "N55": [0.16, 5.54, 2.81], "N61": [0.73, 4.34, 5.52], "Si71": [8.25, 3.69, 2.84], "Si73": [5.5, 6.49, 0.28], "Si80": [6.36, 3.32, 1.1], "Si82": [4.83, 3.88, 5.65], "Si83": [8.16, 0.77, 1.99], "Si87": [7.13, 1.49, 9.77], "Si90": [8.9, 2.99, 5.59], "Si93": [7.96, 5.9, 11.39], "Si94": [7.93, 8.41, 1.12], "Si102": [3.1, 5.18, 4.09], "Si103": [5.46, 1.93, 3.4], "Si104": [6.51, 9.47, 3.59], "Ba112": [7.4, 4.97, 8.29]}}]}